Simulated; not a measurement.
{"formula": "Hf4RhGa", "space_group": "I422", "property": "Bader charges", "method": {"name": "r²SCAN, with Bader's analysis of the density", "program": "our DFT code", "known_error": "In our tests on over 100 crystals, our DFT code's and VASP's mean charges of an element differed by 0.01 e in the median, and by about 0.3 e at most, in perchlorates, where our DFT code's match a calculation with all the electrons."}, "notes": ["A Bader charge is not an oxidation state: in a salt it's usually smaller, and in an alloy it also counts how the atoms share the space.", "Our own script averages the atoms' charges, and gives any maximum of the density on a bond between two like atoms of a non-metal or metalloid to those atoms.", "Electrons between the atoms, as in an electride, count as an atom's unless the density has a maximum there.", "The values leave out spin–orbit coupling."], "values": {"mean_charges_e": {"Hf": 0.83, "Rh": -1.91, "Ga": -1.42}, "mean_basin_volumes_Å3": {"Hf": 18.3, "Rh": 22.6, "Ga": 19.8}}, "structure": {"cell": {"a": 6.6, "c": 5.302}, "sites": [["Hf", "8j", 0.159, 0.659, 0.25], ["Rh", "2a", 0, 0, 0], ["Ga", "2b", 0, 0, 0.5]], "relaxed_in": "r²SCAN", "starting_structure": "a calculated one from the Alexandria database"}, "ground_state": {"method": "r²SCAN", "program": "our DFT code", "energy_above_hull_meV_per_atom": 39, "magnetic_order": "none"}, "run_times": {"this_property": ["Our DFT code, r²SCAN single point with Bader charges (6 atoms, 768 k-points): 36 s on 4 vCPUs (AMD EPYC)."]}}